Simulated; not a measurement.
{"formula": "CdAl4As4Se", "space_group": "R3m", "property": "infrared spectrum", "method": {"name": "r²SCAN, from the harmonic vibrations at Γ and the Born charges", "program": "dft", "known_error": "In our tests of r²SCAN on 200 measured infrared and Raman lines of 41 crystals, half of the frequencies were within 1.6% and nine in ten within 7%, soft ones worst, but no intensity was compared with a measurement."}, "notes": ["By symmetry, the optical modes are 9A1 + 9E, seen in both Raman and infrared spectra.", "Only a few kinds of bond are examined in naming a mode's motion, so it may also stretch others.", "The lines are at their harmonic, transverse frequencies. Stability away from Γ wasn't calculated. Intensities are areas, averaged over directions and for a mole of the formula as it's written. A relative one has the largest as 100. Brackets give the direction of the field that is absorbed. Only the main shares of the kinetic energy are given.", "The remaining notes are on the crystal's structure and ground state.", "The gap in r²SCAN is typically 20 to 30% too narrow, by our tests."], "values": {"infrared_active_lines": 18, "strongest_line_cm-1": 352, "its_intensity_km_per_mol": 1890, "total_intensity_km_per_mol": 3205, "highest_polar_longitudinal_frequency_cm-1": 398, "lines": [{"frequency_cm-1": 37, "symmetry": "E (⊥ c)", "relative_intensity": 0, "raman_active": true, "kinetic_energy": "Cd 43%, As 26%, Se 21%"}, {"frequency_cm-1": 49, "symmetry": "E (⊥ c)", "relative_intensity": 0, "raman_active": true, "kinetic_energy": "As 72%, Al 25%"}, {"frequency_cm-1": 66, "symmetry": "E (⊥ c)", "relative_intensity": 0, "raman_active": true, "kinetic_energy": "As 73%, Al 25%"}, {"frequency_cm-1": 77, "symmetry": "E (⊥ c)", "relative_intensity": 0, "raman_active": true, "kinetic_energy": "As 75%, Al 25%"}, {"frequency_cm-1": 105, "symmetry": "A1 (∥ c)", "relative_intensity": 0, "raman_active": true, "kinetic_energy": "As 52%, Cd 35%"}, {"frequency_cm-1": 116, "symmetry": "A1 (∥ c)", "relative_intensity": 0, "raman_active": true, "kinetic_energy": "As 58%, Se 21%, Al 21%"}, {"frequency_cm-1": 162, "symmetry": "E (⊥ c)", "relative_intensity": 7, "raman_active": true, "kinetic_energy": "Se 65%, Cd 34%"}, {"frequency_cm-1": 182, "symmetry": "A1 (∥ c)", "relative_intensity": 2, "raman_active": true, "kinetic_energy": "As 51%, Se 21%, Cd 19%"}, {"frequency_cm-1": 198, "symmetry": "A1 (∥ c)", "relative_intensity": 0, "raman_active": true, "kinetic_energy": "As 69%, Se 24%"}, {"frequency_cm-1": 224, "symmetry": "A1 (∥ c)", "relative_intensity": 4, "raman_active": true, "kinetic_energy": "As 68%, Cd 26%"}, {"frequency_cm-1": 342, "symmetry": "E (⊥ c)", "relative_intensity": 0, "raman_active": true, "kinetic_energy": "Al 75%, As 25%", "motion": "stretches Al–As"}, {"frequency_cm-1": 345, "symmetry": "E (⊥ c)", "relative_intensity": 0, "raman_active": true, "kinetic_energy": "Al 74%, As 26%", "motion": "stretches Al–As"}, {"frequency_cm-1": 348, "symmetry": "E (⊥ c)", "relative_intensity": 2, "raman_active": true, "kinetic_energy": "Al 74%, As 26%", "motion": "stretches Al–As"}, {"frequency_cm-1": 352, "symmetry": "E (⊥ c)", "relative_intensity": 100, "raman_active": true, "kinetic_energy": "Al 74%, As 26%", "motion": "stretches Al–As"}, {"frequency_cm-1": 353, "symmetry": "A1 (∥ c)", "relative_intensity": 45, "raman_active": true, "kinetic_energy": "Al 79%, As 20%", "motion": "stretches Al–As"}, {"frequency_cm-1": 366, "symmetry": "A1 (∥ c)", "relative_intensity": 5, "raman_active": true, "kinetic_energy": "Al 91%", "motion": "stretches Al–As"}, {"frequency_cm-1": 375, "symmetry": "A1 (∥ c)", "relative_intensity": 1, "raman_active": true, "kinetic_energy": "Al 82%, As 17%", "motion": "stretches Al–As"}, {"frequency_cm-1": 392, "symmetry": "A1 (∥ c)", "relative_intensity": 2, "raman_active": true, "kinetic_energy": "Al 82%", "motion": "stretches Al–Se and Al–As"}]}, "structure": {"cell": {"a": 4.05, "c": 50.354}, "sites": [["Cd", "3a", 0, 0, 0], ["Al", "3a", 0, 0, 0.1964], ["Al", "3a", 0, 0, 0.4], ["Al", "3a", 0, 0, 0.5944], ["Al", "3a", 0, 0, 0.7982], ["As", "3a", 0, 0, 0.0512], ["As", "3a", 0, 0, 0.2455], ["As", "3a", 0, 0, 0.4491], ["As", "3a", 0, 0, 0.8473], ["Se", "3a", 0, 0, 0.642]], "relaxed_in": "r²SCAN", "starting_structure": "a calculated one, made by putting other elements into a structure from the Materials Project or the Crystallography Open Database and relaxing it with the learned potential PET-OMat"}, "ground_state": {"method": "r²SCAN", "program": "dft", "energy_above_hull_meV_per_atom": 11, "magnetic_order": "none"}, "notes_on_the_results": {"notes": ["The Born charges, as means over directions and each element's atoms, are 2.09 for Cd, 2.22 for Al, −2.14 for As and −2.38 for Se. A line's dipole needn't follow from the mean Born charges, since their principal values run from −3.32 to −1.91 for Se."]}, "run_times": {"this_property": ["r²SCAN DFPT Γ-point phonons, permittivity and Born charges with their ground state (10 atoms, 100 k-points, 675-point k-mesh for the density and further k-points of its own for the field's response): 54 s on 16 vCPUs (AMD EPYC)."]}}